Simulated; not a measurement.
{"formula": "TiVN2", "space_group": "P4/mmm", "property": "vacancy", "of": {"defect": "V vacancy", "charge": 0}, "method": {"name": "r²SCAN supercell, relaxed in a fixed cell", "program": "dft", "known_error": "In 25 pure metals the vacancy's energy was 0.3 eV from the measured one on average and up to 1.1 eV off; no alloy or metallic compound was checked, and of magnetic compounds only two oxides, whose O vacancies were 0.3 and 0.9 eV too high."}, "notes": ["It is in an antiferromagnetic supercell of 96 atoms that repeats every 10.3 Å.", "In the compound the chemical potential of V is at most its element's, and wherever it is lower, the vacancy costs less by as much.", "The remaining notes are on the crystal's structure and ground state.", "r²SCAN can give a metal moments that are too large, or that the real one lacks, and can choose the wrong order."], "caution": "Some of these results are doubtful; see the notes after them.", "values": {"formation_energy_with_its_atom_put_in_its_element_eV": 1.89, "the_same_with_no_atom_moved_eV": 2.77, "element_as": "bcc V (space group Im-3m)", "change_of_net_moment_muB": 1.5}, "structure": {"cell": {"a": 2.975, "c": 4.195}, "sites": [["Ti", "1a", 0, 0, 0], ["V", "1d", 0.5, 0.5, 0.5], ["N", "1b", 0, 0, 0.5], ["N", "1c", 0.5, 0.5, 0]], "relaxed_in": "r²SCAN", "starting_structure": "an ordered model of a disordered alloy, made by putting other elements into a structure from the Materials Project or the Crystallography Open Database and relaxing it with the learned potential PET-OMat"}, "ground_state": {"method": "r²SCAN", "program": "dft", "energy_above_hull_meV_per_atom": 25, "magnetic_order": "antiferromagnetic"}, "notes_on_the_results": {"notes": ["Relaxing moves the nearest atoms: 6 N by 0.07 Å outwards on average.", "A learned potential (PET-OMat) finds the crystal itself ready to distort, which may be its own error, so DFT started from the undistorted crystal. Other minima weren't looked for, and one may be lower.", "The remaining notes are on the crystal's structure and ground state.", "In its magnetic order, a distortion strains the crystal by up to 0.3%, which is averaged out in the structure that is given."]}, "run_times": {"this_property": ["The learned potential PET-OMat, relaxations of a supercell with a vacancy (95 atoms, 1 defect position): 35 s on 16 vCPUs (AMD EPYC).", "r²SCAN relaxation in a fixed cell, 2 runs (3×3×3 k-mesh, spin-polarised): 3.0 min (95 atoms, 10 steps) and 4.4 min (96 atoms, 6 steps) on 16 vCPUs.", "r²SCAN single point, 3 runs (spin-polarised): from 14 s (8 atoms, 2,304 k-points) to 5.2 min (95 atoms, 192 k-points) on 16 vCPUs (AMD EPYC), summing to 6.7 min.", "r²SCAN single point (8 atoms, 324 k-points, spin-polarised): 12 s on 4 vCPUs (AMD EPYC).", "Together these used 3.9 vCPU-hours.", "Its runs, timed or not, include those on the perfect crystal, but not any shared ones behind its element's energy."]}}